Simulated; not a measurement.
{"formula": "RbNa2Tl3Cl6", "space_group": "C2/m", "property": "relaxed structure and formation energy", "method": {"name": "r²SCAN+rVV10", "program": "our DFT code"}, "notes": ["A learned potential took the relaxation's first steps, and DFT finished it. No distortion of lower symmetry was looked for, except any that an order of spins or orbitals brings, so the crystal may be unstable against one.", "The values with spin–orbit coupling rest on a further run, with no atom moved. All the others leave it out. In our tests on six compounds, our DFT code and VASP differed by 0.01 eV per atom on average in the coupling's effect on the formation energy.", "The hull is built from a list of measured and predicted phases of these elements, in the same method. Most of those were relaxed by a learned potential and then loosely by DFT, which in a few left the potential's cell as it was.", "Without spin–orbit coupling, which lowers free atoms of Tl, Pb, Bi and Po, the cohesive energy is too high.", "A label such as Tl1 counts that element's sites, in the structure's order.", "The formation energy is relative to bcc Rb, bcc Na, hcp Tl and Cl₂ molecules.", "Our list of phases has no other structure of this formula, so none was compared.", "Without spin–orbit coupling, the gap in r²SCAN+rVV10 of a halide of Tl or Pb is typically about 10% too narrow.", "With spin–orbit coupling a gap in r²SCAN+rVV10 is usually too narrow, so it needn't be nearer the real one than the gap without."], "structure": {"cell": {"a": 19.004, "b": 4.285, "c": 8.789, "beta": 104.22}, "sites": [["Rb", "2a", 0, 0, 0], ["Na", "4i", 0.3256, 0, 0.6586], ["Tl", "2c", 0, 0, 0.5], ["Tl", "4i", 0.3376, 0, 0.1777], ["Cl", "4i", 0.1771, 0, 0.1145], ["Cl", "4i", 0.1762, 0, 0.567], ["Cl", "4i", 0.4743, 0, 0.733]], "relaxed_in": "r²SCAN+rVV10", "before_relaxation": {"source": "a calculated one from the Alexandria database", "space_group": "C2/m", "cell": {"a": 19.403, "b": 4.421, "c": 8.968, "beta": 103.77}, "sites": [["Rb", "2a", 0, 0, 0], ["Na", "4i", 0.3277, 0, 0.6586], ["Tl", "2c", 0, 0, 0.5], ["Tl", "4i", 0.3328, 0, 0.1766], ["Cl", "4i", 0.1743, 0, 0.1135], ["Cl", "4i", 0.1768, 0, 0.5699], ["Cl", "4i", 0.4782, 0, 0.7341]]}}, "values": {"formation_energy_eV_per_atom": -1.659, "energy_above_hull_meV_per_atom": 44, "cohesive_energy_eV_per_atom": 3.16, "band_gap_eV": 3.56, "gap_is_direct": false, "least_direct_gap_eV": 3.83, "density_g_per_cm3": 4.58, "volume_Å3_per_atom": 28.91, "magnetic_order": "none", "formation_energy_with_spin_orbit_eV_per_atom": -1.615, "band_gap_with_spin_orbit_eV": 3.37, "least_direct_gap_with_spin_orbit_eV": 3.59, "dimensions_of_bonding": 3, "is_polar": false, "nearest_neighbours_Å": {"Na–Cl": 2.74, "Tl–Cl": 2.96, "Rb–Cl": 3.13}, "neighbours": {"Rb": "6 Cl (4 at 3.13 and 2 at 3.27 Å) [RbCl₆ octahedron, angles 79 to 101°]", "Na": "6 Cl at 2.74 to 2.94 Å [NaCl₆ octahedron, angles 86 to 95°]", "Tl1": "6 Cl (4 at 3.08 and 2 at 3.25 Å) [TlCl₆ octahedron, angles 78 to 102°]", "Tl2": "6 Cl at 2.96 to 3.47 Å [TlCl₆ octahedron, uneven bonds, angles 81 to 96°]", "Cl1": "2 Na at 2.94 Å, 3 Tl (1 at 2.96 and 2 at 3.30 Å) and 1 Rb at 3.27 Å", "Cl2": "3 Na (1 at 2.76 and 2 at 2.91 Å) and 3 Tl (2 at 3.16 and 1 at 3.25 Å)", "Cl3": "1 Na at 2.74 Å, 3 Tl (2 at 3.08 and 1 at 3.47 Å) and 2 Rb at 3.13 Å"}, "lowest_mixture_of_other_formulas": [{"formula": "TlCl", "space_group": "Pm-3m", "share_of_atoms": 0.5, "formation_energy_eV_per_atom": -1.214, "structure_is_from": "the Materials Project"}, {"formula": "NaCl", "space_group": "Fm-3m", "share_of_atoms": 0.333, "formation_energy_eV_per_atom": -2.147, "structure_is_from": "the Materials Project"}, {"formula": "RbCl", "space_group": "Pm-3m", "share_of_atoms": 0.167, "formation_energy_eV_per_atom": -2.282, "structure_is_from": "the Materials Project"}], "energy_above_that_mixture_meV_per_atom": 44}, "notes_on_the_results": {"notes": ["Through its 6 Cl, Na shares edges with 4 Na and 6 Tl, and corners with 6 Tl. Through its 6 Cl, Tl1 shares edges with 4 Na and 6 Tl, and corners with 2 Na. Through its 6 Cl, Tl2 shares edges with 4 Na and 6 Tl, and corners with 5 Na. That count leaves out Rb.", "The RbCl in the mixture lies 5 meV per atom below its usual form, which is in space group Fm-3m (COD 9009736).", "No moments survive from a start with parallel spins.", "The band gap is indirect, from the zone-boundary point k = (1, 0, −0.5) to the zone-boundary point k = (0.5, 0.5, 0). The least direct gap lies at the zone-boundary point k = (1, 0, −0.5). Here k is in the reciprocal axes of the conventional cell."], "on_the_method": {"known_error": "On compounds with a large volume per atom in our tests, it missed measured formation enthalpies by 0.06 eV per atom and volumes by 1.7% on average. Its competing phases and elements may have used any of our builds. Put on one zero, their energies agreed within 0.13 meV per atom in nine of ten, but about one magnetic run in fifty ended in another state."}}, "run_times": {"relaxation_and_ground_state": ["The learned potential PET-MAD, first guess at the structure, which DFT may not use (12 atoms): 16 s on 4 vCPUs (AMD EPYC).", "Our DFT code, r²SCAN+rVV10 single point, 2 runs (12 atoms): 11 s (20 k-points) and 22 s (36 k-points, spin-polarised) on 4 vCPUs (Intel Xeon).", "Our DFT code, r²SCAN+rVV10 relaxation, 2 runs (12 atoms): 11 s (135 k-points, 2 steps) and 17 s (36 k-points, 8 steps) on 16 vCPUs (Intel Xeon).", "Our DFT code, r²SCAN+rVV10 single point with band energies, 2 runs (12 atoms, 36 k-points): 9 s (bands at 28 k-points) and 12 s (bands at 66 k-points) on 16 vCPUs (Intel Xeon).", "Our DFT code, r²SCAN+rVV10 single point with band energies (12 atoms, 36 k-points, bands at 15 k-points): 17 s on 4 vCPUs (Intel Xeon).", "Our DFT code, r²SCAN+rVV10+SOC single point with band energies, 2 runs (12 atoms, 20 k-points): 11 s (bands at 11 k-points) and 12 s (with a search for the band edges over many further k-points) on 16 vCPUs (Intel Xeon).", "Together these used 24 vCPU-minutes."]}}